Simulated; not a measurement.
{"formula": "V3Rh5", "space_group": "Amm2", "property": "Bader charges", "method": {"name": "r²SCAN, with Bader's analysis of the density", "program": "our DFT code", "known_error": "In our tests on over 100 crystals, our DFT code's and VASP's mean charges of an element differed by 0.01 e in the median, and by about 0.3 e at most, in perchlorates, where our DFT code's match a calculation with all the electrons."}, "notes": ["Sites are numbered by element in the order of the structure's list, and are given only where an element's atoms differ by 0.05 e or more.", "A Bader charge is not an oxidation state: in a salt it's usually smaller, and in an alloy it also counts how the atoms share the space.", "Our own script averages the atoms' charges, and gives any maximum of the density on a bond between two like atoms of a non-metal or metalloid to those atoms.", "Electrons between the atoms, as in an electride, count as an atom's unless the density has a maximum there.", "The remaining notes are on the crystal's structure and ground state.", "r²SCAN can give a metal moments that are too large, or that the real one lacks, and can choose the wrong order."], "structure": {"cell": {"a": 4.29, "b": 5.413, "c": 9.286}, "sites": [["V", "2a", 0, 0, 0], ["V", "2a", 0, 0, 0.4951], ["V", "2b", 0.5, 0, 0.6715], ["Rh", "2b", 0.5, 0, 0.1661], ["Rh", "4d", 0, 0.2499, 0.2421], ["Rh", "4e", 0.5, 0.2481, 0.9199]], "relaxed_in": "r²SCAN", "starting_structure": "a calculated one from the Materials Project"}, "values": {"mean_charges_e": {"V": 1.11, "Rh": -0.67}, "charges_of_unlike_sites_e": {"V1": 1.15, "V2": 1.02, "V3": 1.16, "Rh1": -0.41, "Rh2": -0.71, "Rh3": -0.75}, "mean_basin_volumes_Å3": {"V": 9.7, "Rh": 15.8}}, "ground_state": {"method": "r²SCAN", "program": "our DFT code", "energy_above_hull_meV_per_atom": 18, "magnetic_order": "antiferromagnetic"}, "run_times": {"this_property": ["Our DFT code, r²SCAN single point with Bader charges (16 atoms, 480 k-points, spin-polarised): 2.4 min on 16 vCPUs (AMD EPYC)."]}}